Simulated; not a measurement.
{"formula": "Zr3NbAl2C2", "space_group": "P3m1", "property": "Bader charges", "method": {"name": "r²SCAN, with Bader's analysis of the density", "program": "our DFT code", "known_error": "In our tests on over 100 crystals, our DFT code's and VASP's mean charges of an element differed by 0.01 e in the median, and by about 0.3 e at most, in perchlorates, where our DFT code's match a calculation with all the electrons."}, "notes": ["Sites are numbered by element in the order of the structure's list, and are given only where an element's atoms differ by 0.05 e or more.", "A Bader charge is not an oxidation state: in a salt it's usually smaller, and in an alloy it also counts how the atoms share the space.", "Our own script averages the atoms' charges, and gives any maximum of the density on a bond between two like atoms of a non-metal or metalloid to those atoms.", "Electrons between the atoms, as in an electride, count as an atom's unless the density has a maximum there."], "structure": {"cell": {"a": 3.257, "c": 14.434}, "sites": [["Zr", "1a", 0, 0, 0], ["Zr", "1a", 0, 0, 0.3315], ["Zr", "1b", "1/3", "2/3", 0.5099], ["Nb", "1b", "1/3", "2/3", 0.8275], ["Al", "1a", 0, 0, 0.6742], ["Al", "1b", "1/3", "2/3", 0.1656], ["C", "1c", "2/3", "1/3", 0.42], ["C", "1c", "2/3", "1/3", 0.9093]], "relaxed_in": "r²SCAN", "starting_structure": "a calculated one, made by putting other elements into a structure from the Materials Project or the Crystallography Open Database and relaxing it with the learned potential PET-OMat"}, "values": {"mean_charges_e": {"Zr": 1.55, "Nb": 1.09, "Al": -0.77, "C": -2.09}, "charges_of_unlike_sites_e": {"Al1": -0.61, "Al2": -0.94, "C1": -2.16, "C2": -2.02}, "mean_basin_volumes_Å3": {"Zr": 14.2, "Nb": 15.6, "Al": 23.6, "C": 13.5}}, "ground_state": {"method": "r²SCAN", "program": "our DFT code", "energy_above_hull_meV_per_atom": 66, "magnetic_order": "none"}, "run_times": {"this_property": ["Our DFT code, r²SCAN single point with Bader charges (8 atoms, 900 k-points): 29 s on 4 vCPUs (AMD EPYC)."]}}